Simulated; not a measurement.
{"series": "Crystals of M(C9H16NO2)2(NEt2)2 (C9H16NO2 is COCCCN=C(C)C=C(C)[O-]; NEt2 is CC[N-]CC)", "what_changes": "the metal M, or the crystal's form", "about": "These values are gathered from the members' own records, and the series may have further members that aren't given here. A pair of members is compared in the methods that have both. The methods disagree on it if two put it in opposite orders, each by more than any stated margin, and it's otherwise too close to tell if one is within that margin. Signs are counted likewise. A percentage is null where the mean size is within the margin. Agreement between methods doesn't show that they're right.", "quantities": [{"quantity": "the static energy of sublimation, in kJ/mol", "methods_and_checks": ["Plane-wave PAW DFT in VASP 6.6.1, at 520 eV, without spin–orbit coupling. rev-vdW-DF2 relaxed the crystal, with its cell and in its starting symmetry unless a mode at Γ proved clearly unstable, and the free molecule. r²SCAN-D4, r²SCAN+rVV10 and, in all but the dearest crystals, PBE0-D4 are single points on those structures. The compound is taken to stay this crystal and to evaporate whole: melting, other crystal forms, the loss of a ligand and decomposition weren't calculated, so a value doesn't show that it can be sublimed. In a check against measurements, rev-vdW-DF2 met our marks for enthalpies and temperatures, but missed our mark for changes between like compounds. They're mostly halides, carbonyls, cyclopentadienyls and β-diketonates, with no amide or alkoxide. Some vibrations, single points and gases' shapes were redone after its first scores. On 69 measured crystals the enthalpy's mean error was 13% in rev-vdW-DF2, 13% in r²SCAN-D4, 19% in r²SCAN+rVV10 and 11% in PBE0-D4, with biases of +8%, +3%, +17% and +3%. Part of that is the measurements', as two of one compound differ by 13% on average, in the 39 that have several. In rev-vdW-DF2 the change between 92 like pairs was off by 14 kJ/mol (81% of its mean size), with the right sign in 40 of the 53 changes of 10 kJ/mol or more. On 29, the kelvins at which a measured pressure is reached were off by 8%, 12%, 8% and 12%, in that order of methods, and the pressures by a mean 1.0, 1.6, 1.0 and 1.7 powers of ten. For the 16 metal-organics, hypothetical packings included, log10 of the calculated pressure over the measured one averaged +1.2, +1.9, +0.1 and +2.4, and 9 M(acac)3's entropies of sublimation were 12 to 20% too high, which r²SCAN+rVV10's high enthalpies offset. Hypothetical packings were off by 24% in 25 enthalpies and 15% in 6 temperatures, in rev-vdW-DF2. The worst temperature, ZrBr4's, was off by -44%."], "members": [{"member": "Ti(C9H16NO2)2(NEt2)2 in C2/c, hypothetical, packed as its analogue in COD 7028786", "rev-vdW-DF2": 160.7, "r²SCAN-D4": 141.8, "r²SCAN+rVV10": 168.8, "PBE0-D4": 129.5}, {"member": "Zr(C9H16NO2)2(NEt2)2 in C2/c, COD 7028786", "rev-vdW-DF2": 160.4, "r²SCAN-D4": 141.9, "r²SCAN+rVV10": 169.1, "PBE0-D4": 129.7}, {"member": "Hf(C9H16NO2)2(NEt2)2 in C2/c, hypothetical, packed as its analogue in COD 7028786", "rev-vdW-DF2": 161.1, "r²SCAN-D4": 142.2, "r²SCAN+rVV10": 169.9, "PBE0-D4": 129.9}], "agreement": {"margin": 2.0, "all methods": {"on_each_member's_sign": {"agree": 3, "disagree": 0}, "on_each_pair's_order": {"agree": 0, "disagree": 0, "too_close_to_tell": 3}}, "r²SCAN-D4 against rev-vdW-DF2": {"on_each_member's_sign": {"agree": 3, "disagree": 0}, "on_each_pair's_order": {"agree": 0, "disagree": 0, "too_close_to_tell": 3}, "mean_difference": -18.8, "mean_absolute_difference_as_percent_of_the_mean_size": 11.7, "mean_absolute_difference_in_changes_between_members_as_percent_of_their_mean_size": null}, "r²SCAN+rVV10 against rev-vdW-DF2": {"on_each_member's_sign": {"agree": 3, "disagree": 0}, "on_each_pair's_order": {"agree": 0, "disagree": 0, "too_close_to_tell": 3}, "mean_difference": 8.53, "mean_absolute_difference_as_percent_of_the_mean_size": 5.3, "mean_absolute_difference_in_changes_between_members_as_percent_of_their_mean_size": null}, "PBE0-D4 against rev-vdW-DF2": {"on_each_member's_sign": {"agree": 3, "disagree": 0}, "on_each_pair's_order": {"agree": 0, "disagree": 0, "too_close_to_tell": 3}, "mean_difference": -31.0, "mean_absolute_difference_as_percent_of_the_mean_size": 19.3, "mean_absolute_difference_in_changes_between_members_as_percent_of_their_mean_size": null}}}]}